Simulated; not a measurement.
{"formula": "Rb2UBr2Cl4", "space_group": "C2/m", "property": "electric field gradients and quadrupole couplings", "method": {"name": "r²SCAN+U (U = 1 eV on uranium)", "program": "dft", "known_error": "In our tests on 74 crystals, none a known magnet or with a U, 83 quadrupole couplings lay typically 10% from the measured ones, but small ones can be far off, and in four salts with nearly degenerate d orbitals Fe's Mössbauer splittings were mostly 1.6 to 3 times too large."}, "notes": ["The gradients are for atoms at rest. Vzz is the tensor's principal value of largest size. A coupling is the size of eQVzz/h, for the isotope's tabulated quadrupole moment Q (Stone, IAEA, INDC(NDS)-0833, 2021).", "Spin–orbit coupling is left out, which can move the gradients at and beside U. In our tests it moved some heavy elements' by next to nothing, and Bi's in Bi₂Se₃ by over half.", "The gradients are those of the magnetic state, whose order, uneven filling of the orbitals or slight distortion can give a site a gradient or an asymmetry that the structure's symmetry forbids. Where it makes a site's atoms differ, the largest is given. An NQR line leaves out the hyperfine field of that order, which would split it.", "The remaining notes are on the crystal's structure and ground state.", "The ground state's moments on uranium are the spins alone, without the orbital moments that spin–orbit coupling brings. The real moments on uranium, and their order, may be quite different, or they may vanish.", "In our tests on UO₂, CeO₂ and CeF₃, the gap in r²SCAN+U was about 1 to 3 eV too narrow (against the measured gaps in Chen and Kaltsoyannis, J. Phys. Chem. C 126, 11426, 2022; Lukens et al., Chemical Science, 2023; and Itoh et al., Journal of Luminescence, 2009).", "With spin–orbit coupling a gap in r²SCAN+U is usually too narrow, so it needn't be nearer the real one than the gap without.", "r²SCAN+U can choose the wrong magnetic order, or give one to a crystal that really has none."], "caution": "The crystal's structure or ground state is in some doubt; see the notes after the results.", "structure": {"cell": {"a": 13.295, "b": 7.411, "c": 7.643, "beta": 124.1}, "sites": [["Rb", "4i", 0.2429, 0, 0.7167], ["U", "2a", 0, 0, 0], ["Br", "4i", 0.2513, 0, 0.1826], ["Cl", "8j", 0.0366, 0.2464, 0.276]], "relaxed_in": "r²SCAN+U (U = 1 eV on uranium)", "starting_structure": "a calculated one from the Alexandria database"}, "values": {"sites": {"Rb": {"Vzz_1e21_V_per_m2": 0.71, "asymmetry": 0.47, "isotope": "87Rb", "quadrupole_coupling_size_MHz": 2.28, "highest_NQR_line_MHz": 1.18}, "U": {"Vzz_1e21_V_per_m2": null}, "Br": {"Vzz_1e21_V_per_m2": 5.84, "asymmetry": 0.11, "isotope": "79Br", "quadrupole_coupling_size_MHz": 43.6, "highest_NQR_line_MHz": 21.8}, "Cl": {"Vzz_1e21_V_per_m2": 2.31, "asymmetry": 0.07, "Vzz_axis": "towards a neighbouring U", "isotope": "35Cl", "quadrupole_coupling_size_MHz": 4.56, "highest_NQR_line_MHz": 2.28}}}, "ground_state": {"method": "r²SCAN+U", "program": "dft", "energy_above_hull_meV_per_atom": 3, "magnetic_order": "ferromagnetic", "kind_of_order_is_decided_in_this_method": false}, "notes_on_the_results": {"notes": ["In 10²¹ V/m², Vzz comes out as +8.75 (asymmetry 0.26) at U. That isn't given as a value, since the f shell may be partly filled, and this calculation can't be relied on for which of its orbitals are filled.", "Among the atoms of Cl, Vzz lies along 2 different directions.", "By Löwdin's projections, Cl's p orbital along the axis of Vzz holds 1.76 electrons, and the two across it 1.85 each on average. These counts move charge from anions to cations, so they compare only between sites with like neighbours, and to about 0.03 electron. In our tests an imbalance of under 0.2 electron followed the gradient poorly.", "The remaining notes are on the crystal's structure and ground state.", "The crystal's relaxation moved far from the starting structure.", "The crystal's relaxation began in space group I4/mmm with 9 atoms in the primitive cell, and didn't keep that symmetry.", "The magnetic order is undecided, since the lowest states are too close to rank with confidence. The spins lie 7.4 Å or more apart and hardly couple, so they would be paramagnetic at all but the lowest temperatures.", "The gap depends on the order: in r²SCAN+U and on the same k-points, another state, with opposed spins and no net moment, has a gap that is 0.07 eV wider.", "The electrons with a U may settle in several states, and this is the lowest that a search found in this cell. An order of f orbitals can distort a crystal far more here than it really does."]}, "run_times": {"this_property": ["r²SCAN+U single point with electric field gradients (9 atoms, 128 k-points, spin-polarised): 26 s on 16 vCPUs (Intel Xeon).", "r²SCAN+U single point (9 atoms, 128 k-points, spin-polarised): 86 s on 16 vCPUs (Intel Xeon).", "Together these used 30 vCPU-minutes."]}}